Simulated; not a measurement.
{"formula": "VPd6Ga", "space_group": "P4/mmm", "property": "Bader charges", "method": {"name": "r²SCAN, with Bader's analysis of the density", "program": "our DFT code", "known_error": "In our tests on over 100 crystals, our DFT code's and VASP's mean charges of an element differed by 0.01 e in the median, and by about 0.3 e at most, in perchlorates, where our DFT code's match a calculation with all the electrons."}, "notes": ["Sites are numbered by element in the order of the structure's list, and are given only where an element's atoms differ by 0.05 e or more.", "A Bader charge is not an oxidation state: in a salt it's usually smaller, and in an alloy it also counts how the atoms share the space.", "Our own script averages the atoms' charges, and gives any maximum of the density on a bond between two like atoms of a non-metal or metalloid to those atoms.", "Electrons between the atoms, as in an electride, count as an atom's unless the density has a maximum there.", "The remaining notes are on the crystal's structure and ground state.", "r²SCAN can give a metal moments that are too large, or that the real one lacks, and can choose the wrong order."], "structure": {"cell": {"a": 3.878, "c": 7.761}, "sites": [["V", "1a", 0, 0, 0], ["Pd", "1c", 0.5, 0.5, 0], ["Pd", "1d", 0.5, 0.5, 0.5], ["Pd", "4i", 0, 0.5, 0.2474], ["Ga", "1b", 0, 0, 0.5]], "relaxed_in": "r²SCAN", "starting_structure": "a calculated one from the Alexandria database"}, "values": {"mean_charges_e": {"V": 1.31, "Pd": -0.33, "Ga": 0.67}, "charges_of_unlike_sites_e": {"Pd1": -0.39, "Pd2": -0.25, "Pd3": -0.33}, "mean_basin_volumes_Å3": {"V": 10.0, "Pd": 15.8, "Ga": 12.1}}, "ground_state": {"method": "r²SCAN", "program": "our DFT code", "energy_above_hull_meV_per_atom": 1, "magnetic_order": "antiferromagnetic"}, "run_times": {"this_property": ["Our DFT code, r²SCAN single point with Bader charges (16 atoms, 392 k-points, spin-polarised): 30 s on 16 vCPUs (AMD EPYC)."]}}